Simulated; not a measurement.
{"formula": "Sc5In4", "space_group": "P6_3/mcm", "property": "a calculation that gave no result", "of": {"calculation": "magnetocrystalline anisotropy", "settings": {"functional": "r2SCAN", "self-consistent": false}}, "method": {"name": "magnetocrystalline anisotropy, for the crystal as relaxed in r²SCAN", "program": "dft"}, "caution": "The crystal's structure or ground state is in some doubt; see the notes after the results.", "structure": {"cell": {"a": 8.749, "c": 6.251}, "sites": [["Sc", "4d", "1/3", "2/3", 0], ["Sc", "6g", 0.2919, 0, 0.25], ["In", "2b", 0, 0, 0], ["In", "6g", 0.6274, 0, 0.25]], "relaxed_in": "r²SCAN", "starting_structure": "a calculated one from the Alexandria database"}, "ground_state": {"method": "r²SCAN", "program": "dft", "energy_above_hull_meV_per_atom": 31, "magnetic_order": "ferromagnetic", "kind_of_order_is_decided_in_this_method": false}, "notes_on_the_results": {"notes": ["The anisotropy is not settled, since the spins' response to spin–orbit coupling could not be solved.", "The remaining notes are on the crystal's structure and ground state.", "The magnetic order is undecided, since the lowest states are too close to rank with confidence. DFT often gives a metal weak moments that the real one lacks, so this one's may not be real."]}, "run_times": {"this_calculation": ["r²SCAN single point with force-theorem magnetic anisotropy, stopped by an error (18 atoms, 150 k-points, spin-polarised): 86 s on 16 vCPUs (Intel Xeon)."]}}